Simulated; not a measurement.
{"film": "amorphous In–Zn oxide (In:Zn = 5:1)", "defect": "one added H", "method": "Plane-wave PAW DFT in VASP 6.6.1, with the potentials In_d, Ga_d_GW, Zn, O and H, at 450 eV, in a periodic amorphous cell of about 72 metal atoms, made self-consistent at the one k-point (¼, ¼, ¼). Each run begins with a rough one in PBEsol, which in a charged cell gives a BRMIX warning, as it starts from neutral atoms. Every run is a single point at a structure that r²SCAN relaxed in our DFT code, in a cell that a learned potential had quenched. A defect's structure is a minimum from a search about one site. It needn't be the lowest there, nor its charge the stable one. The cell has one defect for about 100 O, and a uniform background cancels any charge. Its O are matched to the perfect film's by the least movement, which also names any vacant site, and a distance from the defect is from the nearest of that site and its H. r²SCAN and LAK are meta-GGAs, and HSE06 is a screened hybrid. A shift is a core electron's binding energy, as XPS sees it, less its element's mean in the perfect cell. An initial-state shift has no hole, and is that of the depth of r²SCAN's 1s level, for the metals too. A shift with the hole comes from the cost in total energy of taking an electron from one atom's O 1s, In 3d, Ga 2p or Zn 2p shell and out of the cell, while the valence electrons relax, without spin, and the atoms and the other core electrons are held. That cost less the 1s level's depth is set against its mean over eight O, or two atoms of that metal, drawn at random from the perfect cell, and the difference is added to the initial-state shift. A defect's cell is aligned with the perfect one on the levels of the half of the atoms that lie furthest from the defect. The atoms described are any hydroxyl's O, the nearest metal to any H on metal and, where electrons are trapped, the nearby metal or pair of metals whose spheres gain most s electrons in r²SCAN. Beside an H, those must also match the metals that hold the electrons in our DFT code. If that leaves no O or no metal, the most changed one is added, which is that within 4 Å whose 1s level the defect moves most, up or down. In, Ga and Zn count as bonded to O within 2.65, 2.35 and 2.5 Å, and to H within 2.45, 2.2 and 2.25, and H to O within 1.3.", "film's_making": "The film is modelled by 7 cubic, periodic and stoichiometric cells of 174 atoms, with no surface and no hydrogen of their own. A learned potential cooled each from a melt, at 30 K/ps from 1,900 to 700 K, at no pressure. Most compositions were cooled more slowly, but those like this one then tend to crystallise. 1 more of this film's cells was dropped for beginning to crystallise. r²SCAN relaxed the cells to zero pressure, though a cube keeps a shear stress of about 1 GPa, and aged them: it put a vacancy (neutral, and +2) or a proton at each O, or a hydride beside each metal atom, relaxed, undid that and relaxed again, and kept any form that was over 0.04 eV lower with no O–O or metal–metal bond. A wider search can still find lower ones. A sputtered or ALD film isn't made so, and its structure may differ.", "known_errors": "An initial-state shift can have the wrong sign beside a defect: in our first 450 or so defects, r²SCAN's hole added 0.4 to 1.0 eV at a hydroxyl, and took 0.3 to 1.0 eV from a metal with trapped electrons, 0.2 ± 0.1 from a hydride's metal and 0.1 ± 0.2 from an O beside a vacancy. Beside a charged defect that was alone, with no free carriers, the shifts would be roughly 0.2 eV higher for each positive charge and lower for each negative one, which can be 100% of them, and that isn't added. The few drawn atoms leave the zero of the shifts with a hole unsure by about 0.04 eV, or 8% of a shift of 0.5 eV. In five defects' cells, a cutoff of 600 eV or four k-points moved r²SCAN's shifts by at most 0.01 eV, or 2% of their mean size. Between gases, such shifts were within about 5% of those of PySCF with all electrons, though each metal had only two or three gases. No larger cell was tried, and no second code has repeated a film.", "lab_check": "Against hydroxyls' measured O 1s shifts in eight crystalline hydroxides and oxyhydroxides, r²SCAN's were 14% (0.16 eV) off on average, mostly too small, which passes our bar of 25%. LAK's and HSE06's were 12% off. In amorphous InGaZnO₄, ZnGa₂O₄ and ZnAl₂O₄, seven separations of O 1s from a metal's line, less the same in that metal's own oxide, were 92% (0.23 eV) off in r²SCAN, which misses that bar, though the sources themselves scatter by 0.1 to 0.3 eV. The shifts of metal–metal bonds in GaSe and InSe had the right sign and were 33% too small, but are too few for a test. No shift at a vacancy or a hydride was checked.", "series": "XPS shifts: added H atoms in amorphous In–Zn oxide (In:Zn = 5:1)", "cell": {"name": "cell 5, site 153", "atoms_with_no_defect": "In60 Zn12 O102", "side_Å": 13.24, "film's_density_g/cm³": 6.63}, "charge": "+1", "hydrogen_is": "a hydroxyl", "atoms_within_4_Å_of_the_defect_or_described_below,_by_their_numbers_in_this_cell,_xyz_in_Å": "H 174: 0.00 0.00 0.00; O 153: -0.08 -0.45 -0.90; O 126: -0.38 0.81 1.29; In 42: -2.37 -0.06 -1.09; O 109: 2.13 -0.80 1.27; In 44: 1.14 -2.39 -0.68; In 29: 0.54 0.92 -2.59; In 18: -1.02 2.63 0.54; In 53: 1.33 0.57 2.60; In 45: -1.81 -0.26 2.43; O 173: 2.54 0.85 -1.85; O 128: 0.08 2.82 -1.69; O 144: -2.43 2.06 -0.90; O 159: -0.21 -3.27 0.65; In 1: 3.42 0.10 -0.12; O 103: -3.31 0.17 0.89; O 129: -1.49 0.11 -3.14; O 89: 0.08 -0.85 3.48; O 170: -2.99 -2.02 -0.64; O 157: 3.14 -1.75 -1.19; O 95: 0.05 -2.94 -2.41; O 84: -2.09 -2.25 2.30", "atoms": [{"line": "O 1s of atom 153", "is": "a hydroxyl's O", "neighbours_(and_how_many_O_each_metal_has)": "In at 2.26 Å (6 O), In at 2.30 Å (5 O), In at 2.33 Å (6 O); H at 1.007 Å", "from_the_defect_Å": 1.01, "in_the_perfect_film": "In at 2.16 Å (6 O), In at 2.16 Å (6 O), In at 2.18 Å (6 O)", "moved_from_there_Å": 0.09, "initial-state_shift_in_r²SCAN_eV": 0.74, "of_which_the_change_from_the_perfect_film_eV": 1.16, "shift_with_the_hole_eV": {"r²SCAN": 1.24, "LAK": 1.38, "HSE06": 1.25}}, {"line": "In 3d of atom 29", "is": "the most changed metal within 4 Å", "neighbours": "O at 2.13, 2.15, 2.16, 2.18, 2.25 and 2.26 Å; nearest metal In at 3.20 Å", "from_the_defect_Å": 2.8, "in_the_perfect_film": "O at 2.13, 2.16, 2.17, 2.20, 2.20 and 2.28 Å; nearest metal In at 3.18 Å", "moved_from_there_Å": 0.05, "initial-state_shift_in_r²SCAN_eV": -0.01, "of_which_the_change_from_the_perfect_film_eV": 0.26, "shift_with_the_hole_eV": {"r²SCAN": 0.03, "LAK": 0.04, "HSE06": 0.04}}], "other_atoms_within_4_Å": {"columns": "the atom (and its neighbours), its distance from the defect in Å, its initial-state shift in r²SCAN, and the change in that from the perfect film, in eV", "rows": ["O 126 (In3) 1.57 0.17 0.34", "In 42 (6 O) 2.61 0.48 0.22", "O 109 (In2Zn, was In3Zn) 2.61 0.39 0.07", "In 44 (5 O, was 6 O) 2.73 0.26 0.13", "In 18 (5 O) 2.87 -0.14 -0.03", "In 53 (5 O) 2.98 0.07 0.16", "In 45 (5 O) 3.04 -0.15 0.18", "O 173 (In4) 3.25 0.05 0.04", "O 128 (In3Zn) 3.29 0.48 0.09", "O 144 (In4) 3.31 0.31 0.06", "O 159 (In3) 3.34 -0.26 0.07", "In 1 (5 O, was 4 O) 3.43 0.71 0.00", "O 103 (In3Zn) 3.44 -0.20 0.04", "O 129 (In4) 3.48 0.42 0.14", "O 89 (In4) 3.58 0.21 0.19", "O 170 (In3Zn) 3.66 0.18 0.04", "O 157 (In4) 3.79 0.24 0.06", "O 95 (In3) 3.80 -0.13 0.10", "O 84 (In3) 3.84 -0.55 0.02"]}, "initial-state_shifts_in_r²SCAN_of_the_cell's_101_O_other_than_a_hydroxyl's": {"mean_change_from_the_perfect_film_of_the_13_within_4_Å_eV": 0.1, "greatest_eV": {"here": 0.83, "at_the_same_sites_in_the_perfect_film": 0.91}, "number_over_+0.8_eV": {"here": 1, "at_the_same_sites_in_the_perfect_film": 1}}, "rough_addition_to_the_shifts_beside_the_defect_if_it_were_alone,_with_no_background_or_free_carriers,_as_a_point_charge_in_the_film's_calculated_static_permittivity_eV": 0.16, "mean_seconds_for_one_hole_on_16_vCPUs,_with_the_last_two_starting_from_r²SCAN's_orbitals": {"the start in PBEsol": 338, "r²SCAN": 524, "LAK": 624, "HSE06": 2932}, "run_times": ["r²SCAN ground state, with core levels and field gradients, in VASP, 2 runs (174 to 175 atoms): 475 to 561 s each on 16 vCPUs (AMD EPYC).", "single points with a core hole in r²SCAN, then LAK, then HSE06, in VASP, 2 runs (175 atoms): 3,563 to 5,277 s each on 16 vCPUs (AMD EPYC).", "LAK ground state, with core levels and field gradients, in VASP (175 atoms): 561 s on 16 vCPUs (AMD EPYC).", "HSE06 ground state, with core levels and field gradients, in VASP (175 atoms): 2,855 s on 16 vCPUs (AMD EPYC)."]}